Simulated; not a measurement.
{"material": "amorphous SiO₂/largely crystalline HfO₂ with an oxide layer of 75% Ga and 25% C", "family": "dipole layers between amorphous silica and largely crystalline hafnia", "design": {"dopant": "C", "codopant": "Ga", "share": 75}, "added_cations_1e14_per_cm2": {"C": 1.81, "Ga": 5.44}, "method": "Learned potentials made this structure. NEP89 quenched the two films, and PET-MAD relaxed them, and then, with every mass set to 25 u, melted the middle of the stack at 5000 K, held it at 3200 K for 4.5 ps, cooled it to 1400 K in 9 ps and then to 100 K, and relaxed it. r²SCAN at 500 eV (PAW, Γ point, dipole correction) then relaxed it for up to 12 steps, towards 0.12 eV/Å. Atoms tagged 0 stayed where the potentials put them, and those tagged 2 moved as one body. The undoped stacks' and crystalline oxides' values were calculated beforehand in the DFT code, with the same PAW files. A threshold shift is the vacuum step of a blank, which is the same stack with a layer of HfO₂, less this stack's. In trials with C alone, no chain of bonds joined the silica to the hafnia in 12 of 16 cells. The shift of such a cell is that of two separate faces with the oxide between them, and not of a bonded gate stack. About half of the carbon was free CO₂.", "check_against_measurements": "This method missed its check: for six elements, differences between mean shifts were 0.32 V off, where 0.25 was allowed and predicting no change gives 0.44. That supports a large change's direction, and not its size. The other quantities are unchecked. No measured shift was compared for C. No measured shift was compared for Ga.", "limits": "There is no silicon channel, gate metal or fixed charge, and the layer was put at the interface by hand. The potentials have no explicit long-range electrostatics. PET-MAD's energies favour large dipoles more than r²SCAN's do, so it probably exaggerates differences between layers. The slab's free faces can set its gap. The melt's height is fixed by an assumed volume for each oxide, which the added thickness mostly repeats.", "note": "This is one small glass. Its step scatters from glass to glass by 0.6 to 1.2 V, depending on the layer, so only the mean of many is a prediction. A state's shares are as the DFT code divides it among the atoms, and another division would give other shares.", "zero_of_the_shifts": "The blank only adds HfO₂ to HfO₂, which should shift nothing, yet its vacuum step lies 0.26 ± 0.05 V from that of the stack with no layer, for an unknown cause. So the zero of these shifts is unsure by about that much, and those from the blank were mostly more negative than the measured ones.", "threshold_shift_of_all_cells_V": {"mean": 0.051, "standard_error": 0.082, "cells": 126, "mean_from_the_stack_with_no_layer": 0.314}, "r2SCAN": {"vacuum_step_hafnia_less_silica_eV": -3.532, "slab_gap_eV": 2.313, "highest_filled_state_shares": {"Si": 0.03, "O": 0.96, "Hf": 0.0, "Ga": 0.01, "C": 0.0}, "lowest_empty_state_shares": {"Si": 0.0, "O": 0.4, "Hf": 0.6, "Ga": 0.0, "C": 0.0}, "threshold_shift_V": 2.139, "largest_force_left_eV_per_angstrom": 0.998, "dopants": {"C": {"effective_coordination_number": 2.46, "oxygen_bond_angstrom": 1.218, "share_of_its_oxygens_on_Si": 0.0, "share_of_its_oxygens_on_Hf": 0.6}, "Ga": {"effective_coordination_number": 4.13, "oxygen_bond_angstrom": 1.887, "share_of_its_oxygens_on_Si": 0.33, "share_of_its_oxygens_on_Hf": 0.62}}, "Si_O_Si_bridges": 45, "oxygens_on_one_Si": 7, "O_O_bonds": 0}, "structure_from_the_learned_potentials": {"cell_angstrom": [10.5, 10.5, 29.0], "elements": "Si O O O O O O O O O Si Si O Si O O O O O Si O O Si Si Si O O Si O O O O O Si Si Si Si O O O Si O Si O O Si O Si O O O O O O O Si Si O O Si O Si Si O O Si O O O O O Si Hf Hf O Hf Hf O O O Hf O Hf O O O O O O O O O O O Hf Hf O O O O O O O O O O O Hf O O O Hf O Hf Hf O Hf O O Hf O Hf Hf O O Hf O O Hf O O Hf Hf O Hf O O O Hf O Hf O O Hf O O O Ga O Ga O Ga O C Ga O O Ga O O C O O O Ga", "tags": "010010000000111110100001100110100011110101010110101010110010011000011110111212122212222222211122112221121221121212111212122211122111212111121221111111111111111111111", "positions_angstrom": [[1.001, 0.464, 6.251], [0.593, 9.144, 9.894], [0.733, 9.462, 5.624], [10.414, 1.648, 5.909], [2.604, 7.819, 10.423], [9.079, 9.995, 8.588], [3.467, 5.588, 7.463], [7.79, 6.24, 5.263], [2.524, 7.428, 5.638], [0.857, 7.606, 7.576], [3.625, 1.691, 6.714], [9.263, 5.832, 5.845], [8.159, 1.039, 12.445], [3.758, 8.687, 11.131], [5.964, 2.525, 12.331], [8.142, 3.711, 12.274], [6.851, 6.003, 11.77], [1.061, 4.887, 7.812], [0.213, 3.229, 15.65], [0.24, 6.236, 8.205], [2.949, 3.075, 7.201], [9.174, 3.035, 7.942], [0.988, 7.881, 5.973], [8.122, 5.063, 11.4], [3.048, 4.348, 11.18], [4.939, 6.402, 5.314], [7.831, 2.153, 5.885], [3.906, 0.248, 14.41], [0.224, 6.274, 9.792], [4.55, 7.909, 7.395], [4.697, 1.562, 10.317], [6.599, 3.22, 7.942], [0.977, 0.293, 7.856], [2.572, 4.368, 8.075], [7.49, 2.321, 11.782], [0.02, 10.449, 9.119], [0.461, 6.02, 11.37], [7.79, 9.352, 10.539], [10.41, 6.859, 5.253], [4.855, 7.815, 11.96], [3.802, 6.824, 6.43], [7.625, 2.324, 10.144], [9.294, 2.764, 6.319], [8.09, 4.768, 9.776], [5.089, 1.95, 6.047], [5.43, 6.497, 11.186], [2.888, 4.042, 9.603], [7.906, 3.385, 8.919], [1.613, 4.92, 11.676], [3.947, 0.714, 7.948], [2.578, 9.422, 12.121], [9.305, 6.053, 7.47], [10.205, 1.009, 10.273], [6.349, 5.993, 7.425], [4.326, 5.325, 11.359], [4.558, 1.88, 11.895], [7.565, 9.588, 8.918], [6.233, 4.165, 5.488], [0.812, 7.38, 12.13], [6.339, 5.727, 5.818], [6.504, 0.295, 8.693], [4.94, 0.418, 9.202], [1.3, 8.671, 11.261], [2.498, 0.951, 5.803], [7.126, 8.416, 7.899], [6.422, 2.822, 6.355], [9.533, 4.225, 5.593], [9.491, 5.703, 11.924], [5.626, 6.962, 9.655], [3.368, 2.986, 12.016], [4.519, 9.584, 10.023], [5.906, 7.376, 8.13], [5.557, 2.759, 16.362], [1.807, 2.918, 19.634], [1.632, 4.285, 18.026], [8.816, 7.037, 23.318], [5.34, 8.295, 19.519], [1.812, 8.291, 21.734], [3.601, 9.547, 20.063], [1.816, 0.316, 21.929], [3.565, 9.703, 22.218], [5.315, 8.291, 21.736], [7.26, 5.248, 18.219], [0.068, 5.887, 23.742], [3.565, 3.08, 23.689], [8.815, 5.564, 21.932], [0.065, 8.327, 23.691], [5.314, 3.04, 21.733], [7.061, 3.079, 23.688], [7.065, 8.329, 23.694], [3.566, 0.64, 23.742], [2.294, 0.49, 14.596], [3.519, 4.203, 19.938], [0.03, 9.336, 20.041], [3.566, 4.452, 22.218], [0.065, 9.702, 22.22], [3.578, 3.708, 16.402], [10.022, 5.828, 16.66], [0.066, 3.078, 23.687], [7.064, 0.64, 23.747], [1.816, 3.042, 21.733], [6.913, 1.744, 19.996], [1.871, 1.556, 17.731], [3.566, 5.889, 23.745], [6.75, 7.14, 18.76], [8.814, 8.291, 21.736], [5.317, 0.315, 21.928], [0.112, 0.13, 18.224], [5.434, 4.187, 18.089], [5.314, 5.566, 21.929], [0.157, 4.167, 20.157], [7.065, 9.702, 22.222], [4.999, 6.442, 16.825], [1.817, 7.036, 23.316], [5.28, 2.802, 19.675], [7.526, 1.595, 16.369], [8.665, 2.554, 19.724], [8.814, 0.315, 21.933], [7.097, 4.26, 20.009], [5.316, 1.787, 23.316], [8.913, 6.219, 19.168], [8.815, 1.787, 23.318], [5.315, 7.037, 23.318], [7.064, 5.89, 23.742], [3.475, 1.639, 19.867], [3.518, 0.322, 18.344], [0.083, 1.606, 19.634], [0.066, 0.639, 23.743], [1.816, 1.788, 23.316], [9.001, 3.827, 18.133], [3.688, 6.97, 19.368], [2.001, 8.15, 19.677], [7.064, 4.452, 22.218], [0.909, 6.826, 18.806], [0.066, 4.452, 22.217], [5.06, 1.619, 17.909], [9.628, 8.756, 17.762], [1.837, 9.451, 18.061], [8.709, 8.165, 19.511], [1.818, 5.566, 21.926], [0.565, 7.557, 16.698], [3.561, 8.33, 23.688], [8.814, 3.041, 21.734], [3.615, 5.419, 17.843], [7.08, 9.299, 20.068], [7.56, 6.909, 14.792], [9.616, 0.716, 16.393], [9.238, 4.128, 16.169], [7.351, 4.275, 16.291], [4.169, 8.015, 16.303], [2.552, 6.996, 16.721], [9.114, 10.44, 11.385], [8.542, 0.89, 18.261], [8.513, 1.076, 16.933], [1.164, 9.791, 13.827], [0.666, 8.606, 15.116], [7.84, 9.202, 14.589], [10.43, 5.224, 18.61], [4.718, 1.391, 15.275], [4.231, 9.228, 14.952], [7.7, 8.056, 14.667], [4.34, 0.587, 12.867], [4.693, 9.191, 17.781], [0.147, 9.726, 12.322], [1.797, 3.092, 16.48]]}, "structure_after_r2SCAN": {"cell_angstrom": [10.5, 10.5, 29.0], "elements": "Si O O O O O O O O O Si Si O Si O O O O O Si O O Si Si Si O O Si O O O O O Si Si Si Si O O O Si O Si O O Si O Si O O O O O O O Si Si O O Si O Si Si O O Si O O O O O Si Hf Hf O Hf Hf O O O Hf O Hf O O O O O O O O O O O Hf Hf O O O O O O O O O O O Hf O O O Hf O Hf Hf O Hf O O Hf O Hf Hf O O Hf O O Hf O O Hf Hf O Hf O O O Hf O Hf O O Hf O O O Ga O Ga O Ga O C Ga O O Ga O O C O O O Ga", "tags": "010010000000111110100001100110100011110101010110101010110010011000011110111212122212222222211122112221121221121212111212122211122111212111121221111111111111111111111", "positions_angstrom": [[1.001, 0.464, 6.251], [0.597, 9.159, 9.86], [0.733, 9.462, 5.624], [10.414, 1.648, 5.909], [2.632, 7.902, 10.45], [9.079, 9.995, 8.588], [3.467, 5.588, 7.463], [7.79, 6.24, 5.263], [2.524, 7.428, 5.638], [0.857, 7.606, 7.576], [3.625, 1.691, 6.714], [9.263, 5.832, 5.845], [8.169, 1.098, 12.459], [3.768, 8.798, 11.139], [5.999, 2.672, 12.283], [8.198, 3.772, 12.293], [6.811, 6.022, 11.789], [1.061, 4.887, 7.812], [0.482, 3.437, 15.028], [0.24, 6.236, 8.205], [2.949, 3.075, 7.201], [9.174, 3.035, 7.942], [0.988, 7.881, 5.973], [8.103, 5.118, 11.394], [3.016, 4.457, 11.175], [4.939, 6.402, 5.314], [7.831, 2.153, 5.885], [4.007, 0.483, 14.09], [0.222, 6.302, 9.794], [4.55, 7.909, 7.395], [4.787, 1.782, 10.149], [6.599, 3.22, 7.942], [0.977, 0.293, 7.856], [2.572, 4.368, 8.075], [7.54, 2.387, 11.781], [0.016, 10.467, 9.101], [0.43, 6.082, 11.368], [7.771, 9.384, 10.546], [10.41, 6.859, 5.253], [4.866, 7.92, 11.968], [3.802, 6.824, 6.43], [7.662, 2.334, 10.157], [9.294, 2.764, 6.319], [8.066, 4.779, 9.787], [5.089, 1.95, 6.047], [5.412, 6.58, 11.197], [2.882, 4.108, 9.617], [7.906, 3.385, 8.919], [1.577, 4.979, 11.712], [3.947, 0.714, 7.948], [2.547, 9.54, 12.097], [9.305, 6.053, 7.47], [10.202, 1.051, 10.235], [6.349, 5.993, 7.425], [4.268, 5.451, 11.396], [4.621, 2.06, 11.714], [7.565, 9.588, 8.918], [6.233, 4.165, 5.488], [0.808, 7.442, 12.117], [6.339, 5.727, 5.818], [6.504, 0.295, 8.693], [4.963, 0.497, 9.173], [1.289, 8.719, 11.23], [2.498, 0.951, 5.803], [7.126, 8.416, 7.899], [6.422, 2.822, 6.355], [9.533, 4.225, 5.593], [9.449, 5.812, 11.925], [5.621, 7.02, 9.67], [3.396, 3.09, 11.983], [4.511, 9.736, 10.078], [5.906, 7.376, 8.13], [5.866, 3.011, 15.768], [2.083, 3.155, 19.0], [1.902, 4.507, 17.409], [9.1, 7.324, 22.702], [5.62, 8.558, 18.922], [2.097, 8.578, 21.117], [3.897, 9.844, 19.462], [2.1, 0.604, 21.312], [3.849, 9.99, 21.601], [5.599, 8.578, 21.119], [7.528, 5.556, 17.538], [0.352, 6.174, 23.125], [3.849, 3.367, 23.072], [9.1, 5.852, 21.316], [0.349, 8.614, 23.074], [5.598, 3.328, 21.116], [7.345, 3.366, 23.072], [7.349, 8.617, 23.077], [3.851, 0.927, 23.126], [2.44, 0.942, 14.329], [3.807, 4.493, 19.296], [0.311, 9.63, 19.447], [3.85, 4.739, 21.601], [0.349, 9.989, 21.604], [3.863, 3.924, 15.832], [10.338, 6.015, 16.064], [0.35, 3.366, 23.07], [7.348, 0.927, 23.13], [2.1, 3.329, 21.116], [7.237, 2.031, 19.45], [2.164, 1.807, 17.142], [3.85, 6.176, 23.128], [7.052, 7.43, 18.188], [9.098, 8.578, 21.119], [5.601, 0.603, 21.312], [0.401, 0.363, 17.608], [5.752, 4.411, 17.457], [5.598, 5.853, 21.313], [0.417, 4.421, 19.54], [7.349, 9.989, 21.606], [5.286, 6.658, 16.32], [2.101, 7.324, 22.699], [5.617, 3.071, 19.067], [7.835, 1.918, 15.764], [8.975, 2.842, 19.106], [9.098, 0.602, 21.317], [7.362, 4.558, 19.386], [5.6, 2.074, 22.7], [9.18, 6.467, 18.528], [9.099, 2.075, 22.701], [5.599, 7.324, 22.702], [7.348, 6.178, 23.126], [3.768, 1.925, 19.246], [3.846, 0.609, 17.713], [0.375, 1.866, 19.018], [0.35, 0.927, 23.126], [2.1, 2.076, 22.699], [9.256, 4.078, 17.498], [3.975, 7.244, 18.81], [2.302, 8.417, 19.073], [7.348, 4.74, 21.601], [1.158, 7.076, 18.294], [0.35, 4.74, 21.6], [5.438, 1.873, 17.368], [9.884, 9.004, 17.212], [2.137, 9.706, 17.487], [8.967, 8.409, 18.925], [2.102, 5.854, 21.309], [0.836, 7.763, 16.191], [3.845, 8.618, 23.071], [9.098, 3.328, 21.117], [3.877, 5.593, 17.298], [7.358, 9.579, 19.478], [8.011, 7.35, 15.187], [9.878, 0.933, 15.774], [9.513, 4.35, 15.527], [7.634, 4.559, 15.644], [4.388, 8.192, 15.824], [2.811, 7.159, 16.225], [9.079, 10.5, 11.331], [8.833, 1.199, 17.65], [8.803, 1.359, 16.325], [1.329, 10.212, 13.527], [0.944, 9.009, 14.815], [7.651, 9.596, 14.814], [10.696, 5.459, 17.978], [4.921, 1.536, 14.923], [4.203, 9.456, 14.576], [7.837, 8.478, 14.988], [4.41, 0.682, 12.541], [4.999, 9.445, 17.205], [0.125, 9.819, 12.241], [2.085, 3.272, 15.805]]}, "run_times": ["melt and quench of 2 cells with the learned potential PET-MAD, 64 runs (165 atoms): 2,053 to 5,381 s each on 4 vCPUs (AMD EPYC, Intel Xeon).", "r²SCAN relaxation, 126 runs (165 atoms): 139 to 1,157 s each on 16 vCPUs (AMD EPYC, Intel Xeon).", "HSE06 single point, 4 runs (165 atoms): 400 to 751 s each on 16 vCPUs (AMD EPYC, Intel Xeon)."]}